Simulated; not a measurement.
{"formula": "Ca2AgN", "space_group": "R3m", "property": "Bader charges", "method": {"name": "r²SCAN, with Bader's analysis of the density", "program": "our DFT code", "known_error": "In our tests on over 100 crystals, our DFT code's and VASP's mean charges of an element differed by 0.01 e in the median, and by about 0.3 e at most, in perchlorates, where our DFT code's match a calculation with all the electrons."}, "notes": ["A Bader charge is not an oxidation state: in a salt it's usually smaller, and in an alloy it also counts how the atoms share the space.", "Our own script averages the atoms' charges, and gives any maximum of the density on a bond between two like atoms of a non-metal or metalloid to those atoms.", "Electrons between the atoms, as in an electride, count as an atom's unless the density has a maximum there."], "caution": "The crystal's structure or ground state is in some doubt; see the notes after the results.", "values": {"mean_charges_e": {"Ca": 1.38, "Ag": -0.78, "N": -1.98}, "mean_basin_volumes_Å3": {"Ca": 13.9, "Ag": 34.0, "N": 20.3}}, "structure": {"cell": {"a": 3.597, "c": 21.993}, "sites": [["Ca", "3a", 0, 0, 0], ["Ca", "3a", 0, 0, 0.2203], ["Ag", "3a", 0, 0, 0.4437], ["N", "3a", 0, 0, 0.6092]], "relaxed_in": "r²SCAN", "starting_structure": "a calculated one from the Alexandria database"}, "ground_state": {"method": "r²SCAN", "program": "our DFT code", "energy_above_hull_meV_per_atom": 53, "magnetic_order": "none"}, "notes_on_the_results": {"notes": ["The remaining notes are on the crystal's structure and ground state.", "The crystal lies 53 meV per atom above another structure of this formula, one built by analogy with a form of Ca₂AuN, in space group Cmcm.", "The ground state's bands, in r²SCAN, touch or overlap only slightly, and that functional can close a real gap."]}, "run_times": {"this_property": ["Our DFT code, r²SCAN single point with Bader charges (4 atoms, 2,700 k-points): 27 s on 4 vCPUs (Intel Xeon)."]}}